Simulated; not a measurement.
{"property": "hyperfine couplings of a paramagnetic defect, as ESR and ENDOR would see them", "host": "monoclinic HfO₂", "formula": "HfO2", "defect": "Rh on a site of Hf", "symbol": "Rh_Hf", "charge": 0, "spin_S": "1/2", "method": "Every coupling is calculated by DFT, and not measured, in the plane-wave PAW program VASP 6.6.1 (a patched build), with the tensors as in Szász, Hornos, Marsman and Gali (Phys. Rev. B 88, 075202). Each is under its method's name: the screened hybrid HSE06; DD-PBE0, an unscreened hybrid with a share of 1/ε∞ = 0.22 of exact exchange (with ε∞ from r²SCAN in our DFT code); the meta-GGA r²SCAN; or the GGA PBEsol. With less exact exchange a trapped carrier tends to spread further. The cell has 144 sites, on r²SCAN's lattice from our DFT code, with the Γ point alone, a cutoff of 400 eV and the PAW files Hf_sv, O and Rh_sv_GW. The starting structure and the spin came from an earlier search over sites, shapes and spins, in r²SCAN and HSE06 in our DFT code. HSE06 relaxed it at that spin, aiming at forces under 0.05 eV/Å. Each method was then made self-consistent at that one structure and spin, from HSE06's orbitals. The contact term includes VASP's perturbative term for the core's polarisation at O and Rh, which VASP finds with a GGA's potential in every method. It leaves out the frozen core's polarisation at Hf. No quadrupole coupling is given for Hf, as the field gradient there depends too much on the PAW file or on spin–orbit coupling. The calculation is scalar-relativistic, with no spin–orbit coupling, and so has no g shift and no orbital term. It has no vibrations either. Nuclear spins, moments and abundances are from EasySpin's table, after Stone (IAEA INDC(NDS)-0658 and 0650).", "lab_check": "For transition-metal guests' own nuclei, the method missed its check against 28 measured couplings: HSE06's median error in a coupling's size was 39%, with 8 within 30%. DD-PBE0's was 39%, r²SCAN's 51% and PBEsol's 48%. Even the 16 d³ and d⁵ ions of V to Fe, which have little orbital moment, were all too small in size in HSE06, by 30 to 57%. The 5 d⁷ and d⁸ ions of Co, Ni and Cu, whose orbital term is left out, were all too large, by 15 to 216%. For nuclei other than transition-metal guests' own, the method passed its check against 73 measured couplings of 45 centres: HSE06's median error in a coupling's size was 7%, with 65 within 30%. DD-PBE0's was 7%, r²SCAN's 10% and PBEsol's 19%. HSE06's median error in 16 measured quadrupole couplings' sizes was 8%, and 58 of 71 centres had the point group of their source's model. Signs weren't checked, and many of the measured values were read from abstracts or from others' tables. Another 8 measured centres have no finished calculation.", "known_error": "In tests in HSE06 on a few centres, the largest coupling of the atom with the most spin changed by up to 7% in a cell twice as large (5 centres, in SiC, AlN, Si₃N₄ and HfO₂), by up to 3% with a higher cutoff and finer grids (9 centres), and by under 1% when relaxed further (10). In the first two of those tests, weaker couplings changed by up to 11% and 6%. All of those were at the Γ point. For five more centres in smaller cells of InGaZnO₄, In₂O₃ and ZnO, three of them at a mean-value point, the higher cutoff and finer grids changed none by over 4%. In narrower gaps the spin reaches further, and the errors are larger: for Se⁺ in Si, in PBEsol, 512 sites on a mesh changed the nearest Si's coupling by about 20%, and a weaker one by over a factor of two. Each PAW file was tested on a few small radicals or free ions, against all-electron X2C in PySCF in the same functional, with the coupling's operator by our own code. Each isotope below has VASP's error in a for the worst test with s-like spin, and for the worst with pure p or d spin, whose a comes from polarisation alone, where there was such a test. Those errors are percentages of the all-electron HSE06 value, and a positive one lies on the side away from zero. With p or d spin, much of r²SCAN's and PBEsol's difference from HSE06 in a is this error in the core's treatment, so b and the atoms' spins compare the functionals more fairly. The field gradients weren't tested in that way. Quadrupole couplings of B, Zn, Ga, Ge and In may be somewhat off. Searching 47 defects again, with three times the random moves, found a state that was over 0.1 eV lower at 5 of their 154 stable charges (3%), all in oxides.", "definitions": "Couplings are for H = S·A·I, with the state's whole spin S, and include the sign of the isotope's magnetic moment. The isotropic part a is the contact term. The axial part b is half of the dipolar principal value of largest size, so an axial tensor has a + 2b along its axis and a − b across it. At g = 2, 28.0 MHz splits a line by 1 mT. Vzz is the electric field gradient's principal value of largest size, and η is |Vxx − Vyy|/|Vzz|. In the methods other than HSE06, b and Vzz are from the principal values whose axes lie nearest to HSE06's. An atom's spin is the net spin, in electrons, of all the space that is nearer to it than to any other atom, so a vacancy's is shared among its neighbours. The parts by angular momentum are those within its PAW sphere, which misses much of a diffuse orbital and can take in some of a neighbour's. Places are in Å from the defect's middle. They and the axes are in the Cartesian frame of the primitive cell below. A small v is a vacancy.", "notes": ["Spin lies in the d shell of Rh. Except in high-spin d⁵ and octahedral d³, the missing orbital term can change its couplings by up to a factor of three, or even their sign."], "structure_in_HSE06": {"in_words": "One Rh lies on a 7-fold site of Hf, with 6 O at 1.91 to 2.17 Å.", "atoms_as_element_x_y_z_spin": ["Rh 0.00 0.00 0.00 0.75", "O 1.62 1.02 0.11 0.10", "O 0.72 -0.78 1.64 0.00", "O 1.05 -1.48 -0.90 0.01", "O -1.09 1.45 1.00 0.00", "O -1.59 -1.14 0.75 0.05", "O -0.72 1.29 -1.59 0.01", "O -1.32 -1.24 -1.95 0.06"]}, "spin_on_all_atoms_by_element": {"HSE06": {"Hf": 0.01, "O": 0.24, "Rh": 0.76}, "DD-PBE0": {"Hf": 0.01, "O": 0.25, "Rh": 0.74}, "r²SCAN": {"Hf": 0.01, "O": 0.29, "Rh": 0.7}, "PBEsol": {"Hf": 0.02, "O": 0.35, "Rh": 0.63}}, "isotopes": {"¹⁰³Rh": {"I": "1/2", "γ/2π_MHz/T": -1.348, "natural_abundance_percent": 100.0, "tests_on_radicals": {"with pure d spin": {"all_electron_a_in_HSE06_MHz": 95.3, "VASP's_error_percent": {"HSE06": 2, "r²SCAN": 7, "PBEsol": 1}}}}, "¹⁷O": {"I": "5/2", "γ/2π_MHz/T": -5.774, "Q_barn": -0.0256, "natural_abundance_percent": 0.038, "tests_on_radicals": {"with s-like spin": {"all_electron_a_in_HSE06_MHz": -275, "VASP's_error_percent": {"HSE06": 3, "r²SCAN": 15, "PBEsol": 6}}, "with pure p spin": {"all_electron_a_in_HSE06_MHz": -58.8, "VASP's_error_percent": {"HSE06": 5, "r²SCAN": 69, "PBEsol": 19}}, "VASP's_error_in_b_in_HSE06_percent": 2}}, "¹⁷⁷Hf": {"I": "7/2", "γ/2π_MHz/T": 1.728, "Q_barn": 3.37, "natural_abundance_percent": 18.6, "tests_on_radicals": {"with pure d spin": "none", "with s-like spin": {"all_electron_a_in_HSE06_MHz": 511, "VASP's_error_percent": {"HSE06": 10, "r²SCAN": 10, "PBEsol": 12}}, "VASP's_error_in_b_in_HSE06_percent": -7}}}, "about_the_shells": "No symmetry was imposed on the runs. The approximate point group has those of the crystal's operations that keep the nearby atoms within 0.07 Å (0.2 Å in a flexible network, if its bonds match), and the main spins and their couplings within 15%, in HSE06 or on a mesh if one was run. Spins and tensors are averaged over it, since the supercell and its k-point often have less symmetry than the defect. Where they split like nuclei by more than that, the group found is too low. A shell is the nuclei of one element that lie about as far from the defect's middle and whose principal values match within about 5% of the largest, by symmetry or by chance. Its values are their mean, and its place, neighbours and axis are those of one of them. Only the defect's own atoms, those with the most spin and the most strongly coupled are given, and none that lies nearly as close to the defect's image in the next cell. The values are for one frozen structure, whose spin can be gathered on fewer atoms than ESR finds. A real centre that hops or tunnels between like distortions shows their average, and one on another of the host's sites may differ.", "approximate_point_group": "C1", "shells": [{"nucleus": "¹⁰³Rh", "count": 1, "role": "the defect's own and the one with the most spin in HSE06", "place_Å": "0.00 0.00 0.00", "neighbours": "6 O at 1.91 to 2.17 Å", "spin_on_each_atom": {"HSE06": 0.755, "DD-PBE0": 0.743, "r²SCAN": 0.696, "PBEsol": 0.63}, "spin_in_its_sphere_in_HSE06": {"s": 0.003, "p": 0.004, "d": 0.734}, "isotropic_a_MHz": {"HSE06": 39.3, "DD-PBE0": 39.2, "r²SCAN": 42.1, "PBEsol": 20.8}, "core's_part_of_a_in_HSE06_MHz": 15.3, "axial_b_MHz": {"HSE06": 21.3, "DD-PBE0": 21.1, "r²SCAN": 17.6, "PBEsol": 19.3}, "principal_values_in_HSE06_MHz": [81.9, 35.5, 0.54]}, {"nucleus": "¹⁷O", "count": 1, "place_Å": "1.62 1.02 0.11", "from_the_nearest_atom_with_the_most_spin_Å": 1.91, "neighbours": "1 Rh at 1.91 Å and 2 Hf at 2.09 to 2.16 Å", "spin_on_each_atom": {"HSE06": 0.098, "DD-PBE0": 0.101, "r²SCAN": 0.108, "PBEsol": 0.124}, "spin_in_its_sphere_in_HSE06": {"s": 0.001, "p": 0.076}, "isotropic_a_MHz": {"HSE06": -7.54, "DD-PBE0": -7.12, "r²SCAN": -13.4, "PBEsol": -5.46}, "core's_part_of_a_in_HSE06_MHz": 13.0, "axial_b_MHz": {"HSE06": -18.6, "DD-PBE0": -18.8, "r²SCAN": -19.1, "PBEsol": -19.7}, "principal_values_in_HSE06_MHz": [-44.8, 13.5, 8.66], "axis_of_b_in_HSE06": "-0.51 0.09 0.86", "quadrupole_coupling_eQVzz/h_MHz": {"HSE06": -6.03, "DD-PBE0": -5.95, "r²SCAN": -5.61, "PBEsol": -5.26}, "η_in_HSE06": 0.63}, {"nucleus": "¹⁷O", "count": 1, "place_Å": "-1.32 -1.24 -1.95", "from_the_nearest_atom_with_the_most_spin_Å": 2.67, "neighbours": "3 Hf at 2.08 to 2.13 Å", "spin_on_each_atom": {"HSE06": 0.062, "DD-PBE0": 0.064, "r²SCAN": 0.075, "PBEsol": 0.084}, "spin_in_its_sphere_in_HSE06": {"s": 0.003, "p": 0.052}, "isotropic_a_MHz": {"HSE06": -19.5, "DD-PBE0": -19.0, "r²SCAN": -22.8, "PBEsol": -16.3}, "core's_part_of_a_in_HSE06_MHz": 8.41, "axial_b_MHz": {"HSE06": -10.4, "DD-PBE0": -10.7, "r²SCAN": -12.2, "PBEsol": -12.9}, "principal_values_in_HSE06_MHz": [-40.2, -9.13, -9.02], "axis_of_b_in_HSE06": "0.44 0.49 0.75", "quadrupole_coupling_eQVzz/h_MHz": {"HSE06": 1.06, "DD-PBE0": 0.99, "r²SCAN": 0.79, "PBEsol": 0.53}, "η_in_HSE06": 0.59}, {"nucleus": "¹⁷O", "count": 1, "place_Å": "-1.59 -1.14 0.75", "from_the_nearest_atom_with_the_most_spin_Å": 2.09, "neighbours": "1 Rh at 2.09 Å and 3 Hf at 2.17 to 2.27 Å", "spin_on_each_atom": {"HSE06": 0.047, "DD-PBE0": 0.048, "r²SCAN": 0.049, "PBEsol": 0.048}, "spin_in_its_sphere_in_HSE06": {"s": 0.002, "p": 0.036}, "isotropic_a_MHz": {"HSE06": -13.7, "DD-PBE0": -13.4, "r²SCAN": -16.0, "PBEsol": -11.0}, "core's_part_of_a_in_HSE06_MHz": 5.93, "axial_b_MHz": {"HSE06": -8.61, "DD-PBE0": -8.6, "r²SCAN": -8.86, "PBEsol": -7.77}, "principal_values_in_HSE06_MHz": [-30.9, -5.66, -4.56], "axis_of_b_in_HSE06": "0.76 0.64 0.12", "quadrupole_coupling_eQVzz/h_MHz": {"HSE06": -4.1, "DD-PBE0": -4.09, "r²SCAN": -4.07, "PBEsol": -3.98}, "η_in_HSE06": 0.29}, {"nucleus": "¹⁷⁷Hf", "count": 1, "place_Å": "2.43 0.35 1.99", "from_the_nearest_atom_with_the_most_spin_Å": 3.17, "neighbours": "7 O at 2.04 to 2.22 Å", "spin_on_each_atom": {"HSE06": 0.001, "DD-PBE0": 0.001, "r²SCAN": 0.001, "PBEsol": 0.002}, "isotropic_a_MHz": {"HSE06": 14.4, "DD-PBE0": 14.5, "r²SCAN": 13.6, "PBEsol": 12.7}, "axial_b_MHz": {"HSE06": 1.04, "DD-PBE0": 1.05, "r²SCAN": 1.01, "PBEsol": 1.06}, "principal_values_in_HSE06_MHz": [16.5, 13.7, 13.1], "axis_of_b_in_HSE06": "0.75 -0.01 0.66"}, {"nucleus": "¹⁷O", "count": 1, "place_Å": "-0.72 1.29 -1.59", "from_the_nearest_atom_with_the_most_spin_Å": 2.17, "neighbours": "3 Hf at 2.15 to 2.30 Å and 1 Rh at 2.17 Å", "spin_on_each_atom": {"HSE06": 0.009, "DD-PBE0": 0.009, "r²SCAN": 0.011, "PBEsol": 0.011}, "spin_in_its_sphere_in_HSE06": {"s": 0.001, "p": 0.006}, "isotropic_a_MHz": {"HSE06": -5.71, "DD-PBE0": -5.72, "r²SCAN": -7.22, "PBEsol": -5.7}, "core's_part_of_a_in_HSE06_MHz": 0.92, "axial_b_MHz": {"HSE06": -2.36, "DD-PBE0": -2.37, "r²SCAN": -2.65, "PBEsol": -2.2}, "principal_values_in_HSE06_MHz": [-10.4, -3.75, -2.95], "axis_of_b_in_HSE06": "0.85 -0.06 0.52", "quadrupole_coupling_eQVzz/h_MHz": {"HSE06": -3.74, "DD-PBE0": -3.73, "r²SCAN": -3.63, "PBEsol": -3.64}, "η_in_HSE06": 0.21}, {"nucleus": "¹⁷O", "count": 1, "place_Å": "0.72 -0.78 1.64", "from_the_nearest_atom_with_the_most_spin_Å": 1.96, "neighbours": "1 Rh at 1.96 Å and 2 Hf at 2.07 to 2.09 Å", "spin_on_each_atom": {"HSE06": 0.001, "DD-PBE0": 0.002, "r²SCAN": 0.008, "PBEsol": 0.013}, "spin_in_its_sphere_in_HSE06": {"p": -0.002}, "isotropic_a_MHz": {"HSE06": -0.68, "DD-PBE0": -0.71, "r²SCAN": -1.15, "PBEsol": -1.16}, "core's_part_of_a_in_HSE06_MHz": -0.18, "axial_b_MHz": {"HSE06": -3.86, "DD-PBE0": -3.83, "r²SCAN": -3.92, "PBEsol": -3.72}, "principal_values_in_HSE06_MHz": [-8.41, 6.13, 0.24], "axis_of_b_in_HSE06": "0.22 0.95 0.23", "quadrupole_coupling_eQVzz/h_MHz": {"HSE06": -6.6, "DD-PBE0": -6.54, "r²SCAN": -6.21, "PBEsol": -5.93}, "η_in_HSE06": 0.48}, {"nucleus": "¹⁷⁷Hf", "count": 1, "place_Å": "2.83 2.53 -0.66", "from_the_nearest_atom_with_the_most_spin_Å": 3.85, "neighbours": "7 O at 2.04 to 2.25 Å", "spin_on_each_atom": {"HSE06": 0.004, "DD-PBE0": 0.004, "r²SCAN": 0.004, "PBEsol": 0.006}, "spin_in_its_sphere_in_HSE06": {"d": 0.003}, "isotropic_a_MHz": {"HSE06": 5.2, "DD-PBE0": 5.28, "r²SCAN": 4.34, "PBEsol": 4.4}, "axial_b_MHz": {"HSE06": 1.12, "DD-PBE0": 1.15, "r²SCAN": 1.13, "PBEsol": 1.29}, "principal_values_in_HSE06_MHz": [7.44, 4.24, 3.92], "axis_of_b_in_HSE06": "0.39 0.91 0.10"}], "agreement_between_methods": {"about": "Each is against HSE06. The overlap is 1 − Σ|s − s′|/Σ(|s| + |s′|) over all atoms, and is 1 where their spins are the same. The counts and the mean are over the shells above that have a principal value of 5 MHz or more in HSE06, and the mean is of the changes' sizes, in the principal value whose axis lies nearest to that of HSE06's largest. DD-PBE0 has nearly HSE06's share of exact exchange in this host, so their agreement is little test.", "DD-PBE0": {"overlap_of_the_atoms'_spins": 0.99, "shells_with_the_same_sign_of_a": "8 of 8", "same_strongest_shell": true, "mean_change_in_the_largest_principal_value_percent": 1}, "r²SCAN": {"overlap_of_the_atoms'_spins": 0.94, "shells_with_the_same_sign_of_a": "8 of 8", "same_strongest_shell": true, "mean_change_in_the_largest_principal_value_percent": 11}, "PBEsol": {"overlap_of_the_atoms'_spins": 0.88, "shells_with_the_same_sign_of_a": "8 of 8", "same_strongest_shell": true, "mean_change_in_the_largest_principal_value_percent": 9}}, "host_crystal": {"space_group": "P2_1/c", "primitive_cell_Å": ["5.1136 0.0000 -0.0068", "0.0000 5.1816 0.0000", "-0.8647 0.0000 5.2237"], "supercell_matrix": [[-1, 2, -1], [1, 2, 1], [2, -1, -1]], "nearest_image_Å": 12.4}, "run_times": ["a rough start in PBEsol or PBEsol+U, an HSE06 relaxation, and the couplings in HSE06 and then in the three other methods, in VASP (144 atoms): 7,525 s on 16 vCPUs (AMD EPYC)."]}